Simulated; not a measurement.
{"formula": "Cu4O3", "space_group": "I4_1/amd", "property": "surface energy and band edges", "of": {"face": "(1 1 2)", "termination": "half a plane of Cu2O2, with Cu2O at 1.58 Å beneath it as cut"}, "method": {"name": "r²SCAN on a slab", "program": "dft", "known_error": "Magnets with a gap are untested, and on ten faces of other crystals ionisation energies were on average 0.8 eV too low in r²SCAN and 0.4 eV off in HSE06, and up to 1.7 and 1.1 too low."}, "notes": ["The slab was started in the crystal's magnetic order, and no other was tried at the face.", "The band edges are the crystal's own, and leave out the face's states in the gap.", "The moments are sizes, for each element's outermost atoms, however deep those lie. Each is within a sphere whose radius is about 0.4 of its atom's shortest bond, so a change in that bond at the face changes the value by that alone.", "The cut leaves half of one plane on each side, and a face that ends in a whole plane can have very different values.", "The cut breaks 11.4 Cu–Cu (2.89 to 2.91 Å) and 11.4 Cu–O (1.83 to 1.98 Å) bonds per nm², for the two new faces together.", "The slab's atoms weren't shaken in DFT, so any distortion that orders the orbitals at the face may have been missed. In our tests with a U on six faces whose ions have a choice of orbitals, shaking lowered two surface energies, by 12 and 23%.", "The slab is bare and stoichiometric. A learned potential (PET-OMat) chose its cut and starting positions, from which r²SCAN relaxed it, with its middle held. A reconstruction may have been missed.", "The remaining notes are on the crystal's structure and ground state.", "r²SCAN binds monovalent Cu in oxides too weakly against divalent Cu and the metal, by about 0.1 eV for each Cu atom in our test against measurement. So it makes Cu₂O unstable against CuO and Cu, though the real one is stable.", "r²SCAN can choose the wrong magnetic order, or give one to a crystal that really has none."], "caution": "The crystal's structure or ground state is in some doubt; see the notes after the results.", "values": {"surface_energy_J_per_m2": 1.07, "ionisation_energy_eV": 5.34, "electron_affinity_eV": 4.73, "gap_at_face_eV": 0.35, "empty_surface_states_below_conduction_bottom_eV": 0.25, "tensile_surface_stress_averaged_over_directions_N_per_m": 0.7, "outer_atoms_move_out_from_slab_middle_A": {"O": {"least": -0.22, "greatest": 0.0}, "Cu": {"least": -0.25, "greatest": -0.14}}, "moment_within_spheres_of_topmost_atoms_μB": {"Cu": {"least": 0.04, "greatest": 0.47}}, "their_moment_within_spheres_in_the_crystal_μB": {"Cu": {"least": 0.02, "greatest": 0.57}}}, "structure": {"origin_choice": 2, "cell": {"a": 5.799, "c": 9.845}, "sites": [["Cu", "8c", 0, 0, 0], ["Cu", "8d", 0, 0, 0.5], ["O", "4a", 0, 0.75, 0.125], ["O", "8e", 0, 0.25, 0.1366]], "relaxed_in": "r²SCAN", "starting_structure": "a measured one from the Crystallography Open Database", "slab": {"atoms": 84, "thickness_A": 18.9, "surface_cell": {"a": 6.42, "b": 8.17, "gamma": 90.0}}}, "ground_state": {"method": "r²SCAN", "program": "dft", "energy_above_hull_meV_per_atom": 13, "magnetic_order": "antiferromagnetic"}, "notes_on_the_results": {"notes": ["A calculation of the band edges in HSE06 failed.", "Another cut of this face gives 1.08 J/m².", "The remaining notes are on the crystal's structure and ground state.", "In its magnetic order, a distortion strains the crystal by up to 0.4% and shifts atoms by up to 0.02 Å, which is averaged out in the structure that is given.", "Without a U, the gap in r²SCAN of a compound with moments on an open d shell can be several times too narrow."]}, "run_times": {"this_property": ["The learned potential PET-OMat, first guess at the structure, which DFT may not use (28 atoms): 13 s on 4 vCPUs (Intel Xeon).", "The learned potential PET-OMat, screening and relaxations of candidate slabs, 4 runs: from 73 s (at most 96 atoms, 1 face) to 5.7 min (at most 96 atoms, 5 faces) on 16 vCPUs, summing to 13 min.", "r²SCAN single point, 8 runs (spin-polarised): from 7.1 min (28 atoms, 702 k-points) to 4.8 h (140 atoms, 54 k-points, cell with vacuum) on 32 vCPUs, summing to 14 h.", "r²SCAN single point, 11 runs (spin-polarised): from 52 s (28 atoms, 108 k-points) to 31 min (84 atoms, 20 k-points, cell with vacuum) on 16 vCPUs, summing to 1.9 h.", "r²SCAN relaxation in a fixed cell, 7 runs (spin-polarised, cell with vacuum): from 12 min (56 atoms, 12 k-points, 7 steps) to 4.6 h (112 atoms, 6 k-points, 13 steps) on 16 vCPUs, summing to 10 h.", "r²SCAN relaxation in a fixed cell, 2 runs (spin-polarised, cell with vacuum): 3.8 h (168 atoms, 6 k-points, 8 steps) and 5.3 h (140 atoms, 24 k-points, 4 steps) on 32 vCPUs (AMD EPYC).", "HSE06 single point with band energies (28 atoms, 32 k-points, bands at 1 k-point, spin-polarised): 6.2 min on 32 vCPUs (AMD EPYC).", "r²SCAN single point with band energies (28 atoms, 32 k-points, bands at 1 k-point, spin-polarised): 61 s on 4 vCPUs (AMD EPYC).", "r²SCAN single point with band energies, 3 runs (spin-polarised): from 32 s (28 atoms, 64 k-points, bands at 1 k-point) to 38 min (84 atoms, 20 k-points, bands at 16 k-points, cell with vacuum) on 16 vCPUs, summing to 66 min.", "r²SCAN single point with band energies (168 atoms, 9 k-points, bands at 12 k-points, spin-polarised, cell with vacuum): 76 min on 32 vCPUs (AMD EPYC).", "HSE06 single point, out of memory (84 atoms, 8 k-points, spin-polarised, cell with vacuum): 43 s on 32 vCPUs (AMD EPYC).", "r²SCAN relaxation in a fixed cell, with its SCF unconverged, 2 runs (84 atoms, 12 k-points, spin-polarised, cell with vacuum, 9 steps): 2.6 to 3.8 h each on 16 vCPUs (AMD EPYC).", "r²SCAN relaxation in a fixed cell, out of memory (84 atoms, 12 k-points, spin-polarised, cell with vacuum): 5 s on 32 vCPUs (AMD EPYC).", "HSE06 single point, unfinished, 2 runs (56 atoms, 6 k-points, spin-polarised, cell with vacuum): 18 h each on 16 vCPUs (AMD EPYC).", "Together these used 1688 vCPU-hours.", "These runs were for 5 cuts of its faces together."]}}